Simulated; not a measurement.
{"formula": "HfTi4Os", "space_group": "C2/m", "property": "Mössbauer parameters", "of": {"nucleus": "189Os"}, "method": {"name": "r²SCAN", "program": "dft", "known_error": "These runs use's own PAW data, which differ from the ground state's."}, "notes": ["The parameters are for atoms at rest. Velocities are for the γ ray of 36.2 keV. The coupling is eQVzz, for the ground level's tabulated quadrupole moment Q of +860 mb (Stone, IAEA, INDC(NDS)-0833, 2021).", "The isomer shift is against a source of ¹⁸⁹Ir, from the density at the nucleus by a straight line that is fitted to the measured shifts of 5 sites. So few sites, none of them in an alloy, make the known error itself unsure, and three of them are complex ions, which we calculated in salts of our own choice. We haven't compared this nucleus's calculated couplings with measured ones.", "Spin–orbit coupling is left out, which can move the gradients at and beside Hf and Os. In our tests it moved some heavy elements' by next to nothing, and Bi's in Bi₂Se₃ by over half."], "structure": {"cell": {"a": 9.799, "b": 4.505, "c": 5.56, "beta": 123.23}, "sites": [["Hf", "2a", 0, 0, 0], ["Ti", "4i", 0.2952, 0, 0.6453], ["Ti", "4i", 0.3474, 0, 0.1893], ["Os", "2c", 0, 0, 0.5]], "relaxed_in": "r²SCAN", "starting_structure": "a calculated one from the Alexandria database"}, "values": {"sites": {"Os": {"isomer_shift_mm_per_s": -1.8, "quadrupole_coupling_mm_per_s": -5.69, "Vzz_1e21_V_per_m2": -7.99, "asymmetry": 0.44, "Vzz_axis": "along b"}}}, "ground_state": {"method": "r²SCAN", "program": "dft", "energy_above_hull_meV_per_atom": 11, "magnetic_order": "none"}, "notes_on_the_results": {"notes": ["By Löwdin's projections in the DFT code, Os's d orbitals hold 7.13 electrons, and dxy + dx²−y² − (dxz + dyz)/2 − dz² is −0.01, with z along the axis of Vzz. These counts move charge from anions to cations, so they compare only between sites with like neighbours, and to about 0.03 electron. A positive imbalance makes Vzz more positive, but uneven p orbitals, which aren't counted, often outweigh it."]}, "run_times": {"this_property": ["r²SCAN single point with electric field gradients (6 atoms, 3,888 k-points): 91 s on 16 vCPUs (Intel Xeon).", "r²SCAN single point with electric field gradients on a coarser k-mesh as a check (6 atoms, 1,944 k-points): 66 s on 4 vCPUs (Intel Xeon).", "r²SCAN single point (6 atoms, 864 k-points): 95 s on 4 vCPUs (Intel Xeon).", "Together these used 35 vCPU-minutes."]}}